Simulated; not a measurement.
{"formula": "Zr2Pd2GaBi", "space_group": "I-42d", "property": "electric field gradients and quadrupole couplings", "method": {"name": "r²SCAN", "program": "dft", "known_error": "In our tests on 74 crystals, 83 quadrupole couplings of various elements lay typically 10% from the measured ones, and within 25% four times in five, though small ones can be far off."}, "notes": ["The gradients are for atoms at rest. Vzz is the tensor's principal value of largest size. A coupling is the size of eQVzz/h, for the isotope's tabulated quadrupole moment Q (Stone, IAEA, INDC(NDS)-0833, 2021, and for Bi arXiv:2503.19488). The gradients are calculated with harder PAW data than usual, which can change the gradients at elements other than Bi by about a tenth.", "Spin–orbit coupling is left out, which can move the gradients at and beside Bi. In our tests it moved some heavy elements' by next to nothing, and Bi's in Bi₂Se₃ by over half.", "The remaining notes are on the crystal's structure and ground state.", "Without spin–orbit coupling, the gap in r²SCAN of a compound of Pb, Bi or Po can be far wider than the real one, as it is in PbTe and Bi₂Te₃."], "caution": "Some of these results are doubtful; see the notes after them.", "structure": {"cell": {"a": 6.333, "c": 12.608}, "sites": [["Zr", "8c", 0, 0, 0.2434], ["Pd", "8d", 0.2371, 0.25, 0.125], ["Ga", "4a", 0, 0, 0], ["Bi", "4b", 0, 0, 0.5]], "relaxed_in": "r²SCAN", "starting_structure": "a calculated one from the Open Quantum Materials Database"}, "values": {"sites": {"Zr": {"Vzz_1e21_V_per_m2": 3.43, "asymmetry": 0.93, "isotope": "91Zr", "quadrupole_coupling_size_MHz": 14.6, "highest_NQR_line_MHz": 3.91}, "Pd": {"Vzz_1e21_V_per_m2": null}, "Ga": {"Vzz_1e21_V_per_m2": -1.18, "asymmetry": 0.0, "isotope": "69Ga", "quadrupole_coupling_size_MHz": 4.87, "highest_NQR_line_MHz": 2.44}, "Bi": {"Vzz_1e21_V_per_m2": 4.73, "asymmetry": 0.0, "Vzz_axis": "along c", "isotope": "209Bi", "quadrupole_coupling_size_MHz": 48.3, "highest_NQR_line_MHz": 8.05}}}, "ground_state": {"method": "r²SCAN", "program": "dft", "energy_above_hull_meV_per_atom": 0, "magnetic_order": "none"}, "notes_on_the_results": {"notes": ["In 10²¹ V/m², Vzz comes out as −9.0 (asymmetry 0.86) at Pd. That isn't given as a value, since it's what is left of large parts that cancel, on which our codes have disagreed.", "By Löwdin's projections, Bi's p orbital along the axis of Vzz holds 1.24 electrons, and the two across it 1.24 each on average. These counts move charge from anions to cations, so they compare only between sites with like neighbours, and to about 0.03 electron. In our tests an imbalance of under 0.2 electron followed the gradient poorly.", "Where the asymmetry is near 1, Vzz's sign and axis say little."]}, "run_times": {"this_property": ["r²SCAN single point with electric field gradients (12 atoms, 147 k-points, 800 eV cutoff): 54 s on 4 vCPUs (AMD EPYC).", "r²SCAN single point (12 atoms, 147 k-points): 23 s on 4 vCPUs (AMD EPYC).", "Together these used 5.1 vCPU-minutes."]}}